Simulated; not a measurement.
{"guest": "Mg", "face": "W(100)", "about": "Mg in place of W, from the face inwards. That bears on whether it gathers at the face of a growing film of W, or is buried in it.", "method": "Plane-wave PAW DFT in VASP 6.6.1, with its usual datasets at 450 eV. rev-vdW-DF2 made the structures, from the proposals of the learned potential PET-MAD. RPBE, BEEF-vdW and r²SCAN+rVV10 are single points on those, with all lengths scaled to each one's own lattice. The face is an ideal one, in a small cell with no other defect, and energies are electronic unless they say otherwise. The slab is W56, 9.4 Å thick with its lowest 16 atoms held, in a cell of 0.81 nm² by 23 Å. Its k-mesh is 3×3 for structures and 4×4 shifted for energies, which are extrapolated from a Gaussian smearing of 0.2 eV, and have a dipole correction. The slab's runs have no spin, and each state was tested for a magnet from one start in rev-vdW-DF2. Against rev-vdW-DF2's, lengths are +0.8% in RPBE, +0.5% in BEEF-vdW, -0.1% in r²SCAN+rVV10. The guest is counted from solid Mg, and the atom that it replaces from solid W.", "search": "One W atom was replaced in each of 4 of its planes. At each site, PET-MAD relaxed 32 starts up to 1.5 Å off the site, and DFT the lowest one or two that stayed within 2.4 Å of it and left the other atoms on theirs. Any structure in which whole planes of the film had slid was set aside, even if lower, since these values are for the unfaulted film. The guest may be lower between the atoms, on top of the face, or where a neighbour has filled the site, none of which is sought here, and nor is any barrier.", "known_errors": ["Our check against measurements, mostly quoted ones, had only lone atoms in pure metals, with no halogen and only two on a lattice site. It added the interstitials' zero-point energies. For the deepest H's energy against the enthalpy of solution in the bulk, in 14 cases (H), rev-vdW-DF2 was off by a mean 0.11 eV (24% of their mean size), and by 21% in the changes between them, which met our mark. The first figure is 42% in RPBE, 52% in BEEF-vdW and 23% in r²SCAN+rVV10. For the face's state against the deepest, beside the enthalpy of segregation, in 15 cases (C, S, Si and H), rev-vdW-DF2 was off by a mean 0.29 eV (23% of their mean size), and by 56% in the changes between them, which missed our mark. The first figure is 25% in RPBE, 25% in BEEF-vdW and 30% in r²SCAN+rVV10. Those on a lattice site were off by 0.70 eV (50%) and 0.75 eV (79%), against measurements that we had marked beforehand as weak.", "In random samples, the differences between a case's states and tops moved by a mean 0.01 eV (1% of their mean size) and at most 0.10 eV, in 174 cases, with two more k-points each way in rev-vdW-DF2. Lone atoms' formation energies then moved by a mean 0.01 eV (1% of their mean size) and at most 0.14 eV, in 171 cases. The Bader charges' grid wasn't tested.", "Our DFT code, a second code with its own datasets, differed on the energies between states and tops by a mean 0.02 eV (1% of their mean size) and at most 0.14 eV, in 122 cases, and in r²SCAN+rVV10 by a mean 0.02 eV (1% of their mean size) and at most 0.15 eV, in 122 cases. It didn't repeat the formation energies.", "On lattice sites, a larger slab moved those differences in rev-vdW-DF2 by a mean 0.11 eV (13% of their mean size) and at most 0.53 eV, in 18 cases, and the formation energies by a mean 0.09 eV (5% of their mean size) and at most 0.59 eV, in 20 cases.", "Between the atoms, a larger slab moved those differences in rev-vdW-DF2 by a mean 0.08 eV (4% of their mean size) and at most 0.37 eV, in 9 cases, and the formation energies by a mean 0.05 eV (4% of their mean size) and at most 0.20 eV, in 9 cases.", "With three times the starts, on the same potential, 1 of 119 states and 1 of 15 tops were new or over 0.05 eV lower."], "sites": [{"site_under_the_outermost_atoms_Å": 0.0, "the_guest_lies": "in the site", "formation_energy_eV": {"rev-vdW-DF2": -1.55, "RPBE": -1.37, "BEEF-vdW": -1.42, "r²SCAN+rVV10": -1.56, "range": "0.19 eV, 13% of their mean size", "signs": "agree"}, "energy_over_that_at_4.6_Å_eV": {"rev-vdW-DF2": -3.2, "RPBE": -3.03, "BEEF-vdW": -3.11, "r²SCAN+rVV10": -3.33, "range": "0.30 eV, 9% of their mean size", "signs": "agree"}, "in_rev-vdW-DF2": {"move_off_the_site_Å": 0.53, "height_over_the_clean_face's_outermost_atoms_Å": 0.43, "nearest_neighbours_Å": {"W": [2.91, 2.94, 2.94, 2.96, 3.21, 3.21, 3.33, 3.33, 3.47]}, "bader_charge_e": 1.28, "largest_move_of_a_film_atom_Å": 0.22, "it_and_its_neighbours_Å": "Mg 0.00 0.00 0.43; W 2.15 0.00 -1.52; W -0.06 2.26 -1.45; W -0.06 -2.26 -1.45; W -2.30 0.00 -1.43; W -2.25 2.23 -0.07; W -2.25 -2.24 -0.07; W 2.43 2.23 -0.02; W 2.43 -2.23 -0.02; W -0.07 0.00 -3.04"}}, {"site_under_the_outermost_atoms_Å": 1.5, "the_guest_lies": "in the site", "formation_energy_eV": {"rev-vdW-DF2": 1.44, "RPBE": 1.48, "BEEF-vdW": 1.49, "r²SCAN+rVV10": 1.6, "range": "0.16 eV, 11% of their mean size", "signs": "agree"}, "energy_over_that_at_4.6_Å_eV": {"rev-vdW-DF2": -0.21, "RPBE": -0.18, "BEEF-vdW": -0.2, "r²SCAN+rVV10": -0.17, "range": "0.04 eV, 21% of their mean size", "signs": "agree"}, "in_rev-vdW-DF2": {"move_off_the_site_Å": 0.3, "height_over_the_clean_face's_outermost_atoms_Å": -1.18, "nearest_neighbours_Å": {"W": [2.94, 2.94, 2.94, 2.94, 2.95, 2.95, 2.95, 2.95, 3.12, 3.12, 3.13, 3.13, 3.44]}, "bader_charge_e": 1.45, "largest_move_of_a_film_atom_Å": 0.68, "it_and_its_neighbours_Å": "Mg 0.00 0.00 -1.18; W -2.23 0.00 -3.08; W 0.00 -2.23 -3.08; W 0.00 2.23 -3.08; W 2.23 0.00 -3.08; W -0.01 -2.67 0.08; W 0.01 2.67 0.08; W 2.67 0.01 0.08; W -2.67 -0.01 0.08; W -2.20 2.20 -1.45; W 2.20 -2.20 -1.45; W 2.20 2.20 -1.45; W -2.20 -2.20 -1.45; W 0.00 0.00 -4.61"}}, {"site_under_the_outermost_atoms_Å": 3.1, "the_guest_lies": "in the site", "formation_energy_eV": {"rev-vdW-DF2": 1.19, "RPBE": 1.22, "BEEF-vdW": 1.24, "r²SCAN+rVV10": 1.31, "range": "0.12 eV, 10% of their mean size", "signs": "agree"}, "energy_over_that_at_4.6_Å_eV": {"rev-vdW-DF2": -0.46, "RPBE": -0.44, "BEEF-vdW": -0.45, "r²SCAN+rVV10": -0.46, "range": "0.02 eV, 4% of their mean size", "signs": "agree"}, "in_rev-vdW-DF2": {"move_off_the_site_Å": 0.01, "height_over_the_clean_face's_outermost_atoms_Å": -3.07, "nearest_neighbours_Å": {"W": [2.76, 2.77, 2.77, 2.77, 2.79, 2.79, 2.79, 2.81, 3.03, 3.12, 3.12, 3.12, 3.19, 3.19]}, "bader_charge_e": 1.5, "largest_move_of_a_film_atom_Å": 0.06, "it_and_its_neighbours_Å": "Mg 0.00 0.00 -3.07; W 2.25 0.00 -4.66; W -2.24 0.00 -1.45; W -0.03 -2.27 -4.66; W -0.03 2.27 -4.66; W -0.06 2.27 -1.45; W -0.06 -2.27 -1.45; W -2.30 0.00 -4.66; W 2.29 0.00 -1.44; W 0.19 0.00 -0.05; W 2.19 -2.22 -3.08; W 2.19 2.22 -3.08; W -0.03 0.00 -6.19; W -2.28 2.24 -3.08; W -2.28 -2.24 -3.08"}}, {"site_under_the_outermost_atoms_Å": 4.6, "the_guest_lies": "in the site", "formation_energy_eV": {"rev-vdW-DF2": 1.65, "RPBE": 1.66, "BEEF-vdW": 1.69, "r²SCAN+rVV10": 1.77, "range": "0.12 eV, 7% of their mean size", "signs": "agree"}, "in_rev-vdW-DF2": {"move_off_the_site_Å": 0.01, "height_over_the_clean_face's_outermost_atoms_Å": -4.65, "nearest_neighbours_Å": {"W": [2.77, 2.78, 2.78, 2.78, 2.78, 2.78, 2.79, 2.79, 3.13, 3.14, 3.14, 3.16, 3.16, 3.16]}, "bader_charge_e": 1.49, "largest_move_of_a_film_atom_Å": 0.05, "it_and_its_neighbours_Å": "Mg 0.00 0.00 -4.65; W 2.26 0.00 -3.04; W -2.26 0.00 -6.25; W 0.01 -2.27 -6.26; W 0.01 2.27 -6.26; W 0.03 -2.28 -3.05; W 0.03 2.28 -3.05; W 2.28 0.00 -6.26; W -2.29 0.00 -3.05; W -0.03 0.00 -1.52; W -2.21 -2.22 -4.65; W -2.21 2.22 -4.65; W 2.24 2.23 -4.65; W 2.24 -2.23 -4.65; W 0.01 0.00 -7.81"}}], "run_times": ["rev-vdW-DF2 single points on a crystal at several volumes in VASP, 2 runs (1 to 2 atoms): 403 to 495 s each on 16 vCPUs (AMD EPYC).", "RPBE single points on a crystal at several volumes in VASP, 2 runs (1 to 2 atoms): 21 to 32 s each on 16 vCPUs (AMD EPYC).", "BEEF-vdW single points on a crystal at several volumes in VASP, 2 runs (1 to 2 atoms): 228 to 449 s each on 16 vCPUs (AMD EPYC, Intel Xeon).", "r²SCAN+rVV10 single points on a crystal at several volumes in VASP, 2 runs (1 to 2 atoms): 94 to 168 s each on 16 vCPUs (AMD EPYC).", "a search with the learned potential PET-MAD, 5 runs (56 atoms): 39 to 100 s each on 16 vCPUs (AMD EPYC, Intel Xeon).", "rev-vdW-DF2 relaxation of a slab in VASP, with the learned potential PET-MAD choosing the steps, 7 runs (56 atoms): 1,115 to 2,569 s each on 16 vCPUs (AMD EPYC).", "rev-vdW-DF2 single point on a slab in VASP, with Bader's charges by critic2, 5 runs (56 atoms): 793 to 1,110 s each on 16 vCPUs (AMD EPYC, Intel Xeon).", "RPBE, BEEF-vdW and r²SCAN+rVV10 single points on a slab in VASP, 5 runs (56 atoms): 3,150 to 5,602 s each on 16 vCPUs (AMD EPYC, Intel Xeon).", "rev-vdW-DF2 test for spin in VASP, 5 runs (56 atoms): 1,927 to 3,962 s each on 16 vCPUs (AMD EPYC, Intel Xeon)."]}